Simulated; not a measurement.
{"formula": "RbPoO2(OH)", "space_group": "P-1", "property": "electric field gradients and quadrupole couplings", "method": {"name": "r²SCAN", "program": "dft", "known_error": "In our tests on 74 crystals, 83 quadrupole couplings of various elements lay typically 10% from the measured ones, and within 25% four times in five, though small ones can be far off."}, "notes": ["The gradients are for atoms at rest. Vzz is the tensor's principal value of largest size. A coupling is the size of eQVzz/h, for the isotope's tabulated quadrupole moment Q (Stone, IAEA, INDC(NDS)-0833, 2021). A site's number counts its element's sites in the structure's order.", "Spin–orbit coupling is left out, which can move the gradients at and beside Po. In our tests it moved some heavy elements' by next to nothing, and Bi's in Bi₂Se₃ by over half.", "We haven't compared a gradient at Po with measurement, so the known error doesn't cover it.", "Our tests had no ²H. Where water or a CH₃, NH₃ or NH₄ group turns, a measured coupling is an average, and can be far smaller.", "The remaining notes are on the crystal's structure and ground state.", "Nearly all the compounds of Po from which the hull is built are copies of like elements' compounds, so a missing competing phase is likelier than usual.", "Without spin–orbit coupling, the gap in r²SCAN of a compound of Pb, Bi or Po can be far wider than the real one, as it is in PbTe and Bi₂Te₃.", "With spin–orbit coupling a gap in r²SCAN is usually too narrow, so it needn't be nearer the real one than the gap without."], "values": {"sites": {"Rb": {"Vzz_1e21_V_per_m2": 3.59, "asymmetry": 0.39, "Vzz_axis": "at 63° to its shortest bond (to O)", "isotope": "87Rb", "quadrupole_coupling_size_MHz": 11.6, "highest_NQR_line_MHz": 5.94}, "Po": {"Vzz_1e21_V_per_m2": -80.3, "asymmetry": 0.64}, "O1": {"Vzz_1e21_V_per_m2": 10.8, "asymmetry": 0.23, "isotope": "17O", "quadrupole_coupling_size_MHz": 6.68, "highest_NQR_line_MHz": 1.99}, "O2": {"Vzz_1e21_V_per_m2": 8.56, "asymmetry": 0.43, "isotope": "17O", "quadrupole_coupling_size_MHz": 5.3, "highest_NQR_line_MHz": 1.54}, "O3": {"Vzz_1e21_V_per_m2": 10.7, "asymmetry": 0.65, "isotope": "17O", "quadrupole_coupling_size_MHz": 6.61, "highest_NQR_line_MHz": 1.85}, "H": {"Vzz_1e21_V_per_m2": 3.7, "asymmetry": 0.03, "isotope": "2H", "quadrupole_coupling_size_MHz": 0.256, "highest_NQR_line_MHz": 0.194}}}, "structure": {"cell": {"a": 5.863, "b": 6.975, "c": 6.53, "alpha": 117.89, "beta": 114.54, "gamma": 93.41}, "sites": [["Rb", "2i", 0.1151, 0.3995, 0.2449], ["Po", "2i", 0.3487, 0.0432, 0.6817], ["O", "2i", 0.1462, 0.231, 0.5817], ["O", "2i", 0.3088, 0.8123, 0.2812], ["O", "2i", 0.4646, 0.7038, 0.8749], ["H", "2i", 0.3872, 0.5463, 0.8153]], "relaxed_in": "r²SCAN", "starting_structure": "a guess, made by putting other elements into another crystal's structure, with its cell estimated from like compounds, by learned potentials and a fit to DFT's volumes"}, "ground_state": {"method": "r²SCAN", "program": "dft", "energy_above_hull_meV_per_atom": 0, "magnetic_order": "none"}, "run_times": {"this_property": ["r²SCAN single point with electric field gradients (12 atoms, 240 k-points): 17 s on 16 vCPUs (Intel Xeon)."]}}